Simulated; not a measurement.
{"formula": "KSb2O4H2Te2", "space_group": "R-3", "property": "electric field gradients and quadrupole couplings", "method": {"name": "r²SCAN", "program": "dft", "known_error": "In our tests on 74 crystals, 83 quadrupole couplings of various elements lay typically 10% from the measured ones, and within 25% four times in five, though small ones can be far off."}, "notes": ["The gradients are for atoms at rest. Vzz is the tensor's principal value of largest size. A coupling is the size of eQVzz/h, for the isotope's tabulated quadrupole moment Q (Stone, IAEA, INDC(NDS)-0833, 2021). A site's number counts its element's sites in the structure's order.", "Spin–orbit coupling is left out, which can move the gradients at and beside Sb and Te. In our tests it moved some heavy elements' by next to nothing, and Bi's in Bi₂Se₃ by over half.", "Our tests had no ²H. Where water or a CH₃, NH₃ or NH₄ group turns, a measured coupling is an average, and can be far smaller.", "The remaining notes are on the crystal's structure and ground state.", "With spin–orbit coupling a gap in r²SCAN is usually too narrow, so it needn't be nearer the real one than the gap without."], "caution": "Some of these results are doubtful; see the notes after them.", "structure": {"cell": {"a": 27.631, "c": 5.741}, "sites": [["K", "18f", 0.0369, 0.1424, 0.2225], ["Sb", "18f", 0.0172, 0.8025, 0.2598], ["Sb", "18f", 0.0952, 0.5604, 0.4248], ["O", "18f", 0.0288, 0.0818, 0.6661], ["O", "18f", 0.0493, 0.1846, 0.7575], ["O", "18f", 0.052, 0.8603, 0.0099], ["O", "18f", 0.0517, 0.86, 0.5104], ["H", "18f", 0.0046, 0.9364, 0.432], ["H", "18f", 0.0356, 0.12, 0.6976], ["Te", "18f", 0.0129, 0.6294, 0.3859], ["Te", "18f", 0.0202, 0.4627, 0.013]], "relaxed_in": "r²SCAN", "starting_structure": "a calculated one from the Materials Project"}, "values": {"sites": {"K": {"Vzz_1e21_V_per_m2": 2.69, "asymmetry": 0.73, "isotope": "39K", "quadrupole_coupling_size_MHz": 3.92, "highest_NQR_line_MHz": 2.12}, "Sb1": {"Vzz_1e21_V_per_m2": -28.1, "asymmetry": 0.1, "Vzz_axis": "at right angles to c", "isotope": "121Sb", "quadrupole_coupling_size_MHz": 369, "highest_NQR_line_MHz": 110}, "Sb2": {"Vzz_1e21_V_per_m2": -29.3, "asymmetry": 0.11, "Vzz_axis": "at right angles to c", "isotope": "121Sb", "quadrupole_coupling_size_MHz": 385, "highest_NQR_line_MHz": 115}, "O1": {"Vzz_1e21_V_per_m2": -12.2, "asymmetry": 0.92, "isotope": "17O", "quadrupole_coupling_size_MHz": 7.54, "highest_NQR_line_MHz": 2.02}, "O2": {"Vzz_1e21_V_per_m2": 8.57, "asymmetry": 0.65, "isotope": "17O", "quadrupole_coupling_size_MHz": 5.31, "highest_NQR_line_MHz": 1.49}, "O3": {"Vzz_1e21_V_per_m2": 8.75, "asymmetry": 0.5, "isotope": "17O", "quadrupole_coupling_size_MHz": 5.42, "highest_NQR_line_MHz": 1.56}, "O4": {"Vzz_1e21_V_per_m2": 9.24, "asymmetry": 0.56, "isotope": "17O", "quadrupole_coupling_size_MHz": 5.72, "highest_NQR_line_MHz": 1.63}, "H1": {"Vzz_1e21_V_per_m2": 3.51, "asymmetry": 0.09, "isotope": "2H", "quadrupole_coupling_size_MHz": 0.243, "highest_NQR_line_MHz": 0.188}, "H2": {"Vzz_1e21_V_per_m2": 2.94, "asymmetry": 0.14, "isotope": "2H", "quadrupole_coupling_size_MHz": 0.203, "highest_NQR_line_MHz": 0.159}, "Te1": {"Vzz_1e21_V_per_m2": -68.3, "asymmetry": 0.78}, "Te2": {"Vzz_1e21_V_per_m2": 62.2, "asymmetry": 0.51}}}, "ground_state": {"method": "r²SCAN", "program": "dft", "energy_above_hull_meV_per_atom": 0, "magnetic_order": "none"}, "notes_on_the_results": {"notes": ["By Löwdin's projections, Sb1's p orbital along the axis of Vzz holds 0.81 electrons, and the two across it 0.57 each on average; Sb2's p orbital along the axis of Vzz holds 0.83 electrons, and the two across it 0.58 each on average. These counts move charge from anions to cations, so they compare only between sites with like neighbours, and to about 0.03 electron. In our tests such counts followed large changes of a gradient, but not always those of about 10%.", "Where the asymmetry is near 1, Vzz's sign and axis say little.", "The remaining notes are on the crystal's structure and ground state.", "The ground state's band edges weren't searched for again with spin–orbit coupling, so its gap with that may be too wide.", "At its size, the gap in r²SCAN is typically 20 to 40% too narrow, by our tests, and can be under half the real one."]}, "run_times": {"this_property": ["r²SCAN single point with electric field gradients (66 atoms, 40 k-points): 72 s on 16 vCPUs (Intel Xeon).", "r²SCAN single point (66 atoms, 40 k-points): 2.3 min on 16 vCPUs (Intel Xeon).", "Together these used 56 vCPU-minutes."]}}